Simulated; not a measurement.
{"property": "hyperfine couplings of a paramagnetic defect, as ESR and ENDOR would see them", "host": "4H-SiC", "formula": "SiC", "defect": "Si on a site of C next to vanadium (V, which isn't a vacancy) on a site of Si", "symbol": "Si_C–V_Si", "charge": -1, "spin_S": "1", "lies_on": "the quasi-cubic site of C and the quasi-cubic site of Si", "method": "Every coupling is calculated by DFT, and not measured, in the plane-wave PAW program VASP 6.6.1 (a patched build), with the tensors as in Szász, Hornos, Marsman and Gali (Phys. Rev. B 88, 075202). Each is under its method's name: the screened hybrid HSE06; DD-PBE0, an unscreened hybrid with a share of 1/ε∞ = 0.151 of exact exchange (with ε∞ from r²SCAN in our DFT code); the meta-GGA r²SCAN; or the GGA PBEsol. With less exact exchange a trapped carrier tends to spread further. The cell has 160 sites, on r²SCAN's lattice from our DFT code, with the Γ point alone, a cutoff of 400 eV and the PAW files C, Si_GW and V_pv. The starting structure and the spin came from an earlier search over sites, shapes and spins, in r²SCAN and HSE06 in our DFT code. HSE06 relaxed it at that spin, aiming at forces under 0.05 eV/Å. Each method was then made self-consistent at that one structure and spin, from HSE06's orbitals. To show the one k-point's error, which is probably smaller in the hybrids, PBEsol was also run on a 2×2×2 Monkhorst–Pack mesh. The contact term includes VASP's perturbative term for the core's polarisation at C and V, which VASP finds with a GGA's potential in every method. It leaves out the frozen core's polarisation at Si. No zero-field splitting is given, since this method can't give one for spins on heavier atoms or on separate anions. The calculation is scalar-relativistic, with no spin–orbit coupling, and so has no g shift and no orbital term. It has no vibrations either. Nuclear spins, moments and abundances are from EasySpin's table, after Stone (IAEA INDC(NDS)-0658 and 0650). For V the quadrupole moment is from Stone's later table (INDC(NDS)-0833).", "lab_check": "For transition-metal guests' own nuclei, the method missed its check against 28 measured couplings: HSE06's median error in a coupling's size was 39%, with 8 within 30%. DD-PBE0's was 39%, r²SCAN's 51% and PBEsol's 48%. Even the 16 d³ and d⁵ ions of V to Fe, which have little orbital moment, were all too small in size in HSE06, by 30 to 57%. The 5 d⁷ and d⁸ ions of Co, Ni and Cu, whose orbital term is left out, were all too large, by 15 to 216%. For nuclei other than transition-metal guests' own, the method passed its check against 73 measured couplings of 45 centres: HSE06's median error in a coupling's size was 7%, with 65 within 30%. DD-PBE0's was 7%, r²SCAN's 10% and PBEsol's 19%. HSE06's median error in 16 measured quadrupole couplings' sizes was 8%, and 58 of 71 centres had the point group of their source's model. Signs weren't checked, and many of the measured values were read from abstracts or from others' tables. Another 8 measured centres have no finished calculation.", "known_error": "In tests in HSE06 on a few centres, the largest coupling of the atom with the most spin changed by up to 7% in a cell twice as large (5 centres, in SiC, AlN, Si₃N₄ and HfO₂), by up to 3% with a higher cutoff and finer grids (9 centres), and by under 1% when relaxed further (10). In the first two of those tests, weaker couplings changed by up to 11% and 6%. All of those were at the Γ point. For five more centres in smaller cells of InGaZnO₄, In₂O₃ and ZnO, three of them at a mean-value point, the higher cutoff and finer grids changed none by over 4%. In narrower gaps the spin reaches further, and the errors are larger: for Se⁺ in Si, in PBEsol, 512 sites on a mesh changed the nearest Si's coupling by about 20%, and a weaker one by over a factor of two. Each PAW file was tested on a few small radicals or free ions, against all-electron X2C in PySCF in the same functional, with the coupling's operator by our own code. Each isotope below has VASP's error in a for the worst test with s-like spin, and for the worst with pure p or d spin, whose a comes from polarisation alone, where there was such a test. Those errors are percentages of the all-electron HSE06 value, and a positive one lies on the side away from zero. With p or d spin, much of r²SCAN's and PBEsol's difference from HSE06 in a is this error in the core's treatment, so b and the atoms' spins compare the functionals more fairly. The field gradients weren't tested in that way. Quadrupole couplings of B, Zn, Ga, Ge and In may be somewhat off. Searching 61 defects again, with three times the random moves, found a lower state at 7 of their 183 stable charges (4%).", "definitions": "Couplings are for H = S·A·I, with the state's whole spin S, and include the sign of the isotope's magnetic moment. The isotropic part a is the contact term. The axial part b is half of the dipolar principal value of largest size, so an axial tensor has a + 2b along its axis and a − b across it. At g = 2, 28.0 MHz splits a line by 1 mT. Vzz is the electric field gradient's principal value of largest size, and η is |Vxx − Vyy|/|Vzz|. In the methods other than HSE06, b and Vzz are from the principal values whose axes lie nearest to HSE06's. An atom's spin is the net spin, in electrons, of all the space that is nearer to it than to any other atom, so a vacancy's is shared among its neighbours. The parts by angular momentum are those within its PAW sphere, which misses much of a diffuse orbital and can take in some of a neighbour's. Places are in Å from the defect's middle. They and the axes are in the Cartesian frame of the primitive cell below. A small v is a vacancy.", "notes": ["Spin lies in the d shell of V. Except in high-spin d⁵ and octahedral d³, the missing orbital term can change its couplings by up to a factor of three, or even their sign."], "structure_in_HSE06": {"in_words": "One Si lies on a 4-fold site of C, with 3 Si at 2.17 to 2.18 Å and 1 V at 2.28 Å. One V lies 0.67 Å from a 4-fold site of Si, with 4 C at 2.00 to 2.42 Å and 4 Si at 2.28 to 2.65 Å. Those two atoms are 2.28 Å apart.", "atoms_as_element_x_y_z_spin": ["Si 0.00 0.00 1.14 0.00", "V 0.00 0.00 -1.14 1.72", "C 0.00 -2.00 -1.19 0.01", "C -1.73 1.00 -1.19 0.01", "C 1.74 1.00 -1.18 0.01", "Si 0.00 1.95 2.09 0.01", "Si 1.69 -0.97 2.09 0.01", "Si -1.70 -0.98 2.09 0.01", "C 0.00 0.00 -3.56 0.05"]}, "spin_on_all_atoms_by_element": {"HSE06": {"C": 0.13, "Si": 0.15, "V": 1.72}, "DD-PBE0": {"C": 0.17, "Si": 0.2, "V": 1.64}, "r²SCAN": {"C": 0.17, "Si": 0.23, "V": 1.61}, "PBEsol": {"C": 0.25, "Si": 0.31, "V": 1.44}, "PBEsol on the mesh": {"C": 0.26, "Si": 0.31, "V": 1.43}}, "isotopes": {"⁵¹V": {"I": "7/2", "γ/2π_MHz/T": 11.213, "Q_barn": -0.052, "natural_abundance_percent": 99.75, "tests_on_radicals": {"with pure d spin": {"all_electron_a_in_HSE06_MHz": -278, "VASP's_error_percent": {"HSE06": 1, "PBEsol": 5}}}}, "²⁹Si": {"I": "1/2", "γ/2π_MHz/T": -8.465, "natural_abundance_percent": 4.6832, "tests_on_radicals": {"with s-like spin": {"all_electron_a_in_HSE06_MHz": -416, "VASP's_error_percent": {"HSE06": 1, "r²SCAN": -5, "PBEsol": 2}}, "with pure p spin": {"all_electron_a_in_HSE06_MHz": -145, "VASP's_error_percent": {"HSE06": 3, "r²SCAN": -15, "PBEsol": 8}}, "VASP's_error_in_b_in_HSE06_percent": -1}}, "¹³C": {"I": "1/2", "γ/2π_MHz/T": 10.708, "natural_abundance_percent": 1.07, "tests_on_radicals": {"with s-like spin": {"all_electron_a_in_HSE06_MHz": 288, "VASP's_error_percent": {"HSE06": 1, "r²SCAN": 9, "PBEsol": 5}}, "with pure p spin": {"all_electron_a_in_HSE06_MHz": 83.2, "VASP's_error_percent": {"HSE06": 5, "r²SCAN": 40, "PBEsol": 19}}, "VASP's_error_in_b_in_HSE06_percent": 3}}}, "about_the_shells": "No symmetry was imposed on the runs. The approximate point group has those of the crystal's operations that keep the nearby atoms within 0.07 Å (0.2 Å in a flexible network, if its bonds match), and the main spins and their couplings within 15%, in HSE06 or on a mesh if one was run. Spins and tensors are averaged over it, since the supercell and its k-point often have less symmetry than the defect. Where they split like nuclei by more than that, the group found is too low. A shell is the nuclei of one element that lie about as far from the defect's middle and whose principal values match within about 5% of the largest, by symmetry or by chance. Its values are their mean, and its place, neighbours and axis are those of one of them. Only the defect's own atoms, those with the most spin and the most strongly coupled are given, and none that lies nearly as close to the defect's image in the next cell. The values are for one frozen structure, whose spin can be gathered on fewer atoms than ESR finds. A real centre that hops or tunnels between like distortions shows their average, and one on another of the host's sites may differ.", "approximate_point_group": "C3v", "shells": [{"nucleus": "⁵¹V", "count": 1, "role": "the defect's own and the one with the most spin in HSE06", "place_Å": "0.00 0.00 -1.14", "neighbours": "4 C at 2.00 to 2.42 Å and 4 Si at 2.28 to 2.65 Å", "spin_on_each_atom": {"HSE06": 1.72, "DD-PBE0": 1.636, "r²SCAN": 1.609, "PBEsol": 1.438, "PBEsol on the mesh": 1.433}, "spin_in_its_sphere_in_HSE06": {"s": 0.015, "p": 0.01, "d": 1.641}, "isotropic_a_MHz": {"HSE06": -56.5, "DD-PBE0": -53.8, "PBEsol": -49.6, "PBEsol on the mesh": -49.2}, "core's_part_of_a_in_HSE06_MHz": -209, "axial_b_MHz": {"HSE06": 39.4, "DD-PBE0": 36.8, "r²SCAN": 34.3, "PBEsol": 30.8, "PBEsol on the mesh": 31.0}, "principal_values_in_HSE06_MHz": [-95.9, -95.9, 22.2], "axis_of_b_in_HSE06": "0.00 0.00 1.00", "quadrupole_coupling_eQVzz/h_MHz": {"HSE06": 4.31, "DD-PBE0": 3.62, "r²SCAN": 3.17, "PBEsol": 1.98, "PBEsol on the mesh": 2.04}, "η_in_HSE06": 0.0}, {"nucleus": "²⁹Si", "count": 1, "role": "the defect's own", "place_Å": "0.00 0.00 1.14", "from_the_nearest_atom_with_the_most_spin_Å": 2.28, "neighbours": "3 Si at 2.17 to 2.18 Å and 1 V at 2.28 Å", "spin_on_each_atom": {"HSE06": 0.001, "DD-PBE0": 0.009, "r²SCAN": 0.013, "PBEsol": 0.021, "PBEsol on the mesh": 0.02}, "spin_in_its_sphere_in_HSE06": {"s": -0.009, "p": -0.016, "d": 0.012}, "isotropic_a_MHz": {"HSE06": 39.0, "DD-PBE0": 34.8, "r²SCAN": 31.2, "PBEsol": 29.0, "PBEsol on the mesh": 29.2}, "axial_b_MHz": {"HSE06": -0.33, "DD-PBE0": -0.41, "r²SCAN": -0.64, "PBEsol": -0.36, "PBEsol on the mesh": -0.28}, "principal_values_in_HSE06_MHz": [39.4, 39.4, 38.4], "axis_of_b_in_HSE06": "0.00 0.00 1.00"}, {"nucleus": "²⁹Si", "count": 3, "place_Å": "0.00 1.95 2.09", "from_the_nearest_atom_with_the_most_spin_Å": 3.78, "neighbours": "3 C at 1.88 to 1.89 Å and 1 Si at 2.17 Å", "spin_on_each_atom": {"HSE06": 0.008, "DD-PBE0": 0.009, "r²SCAN": 0.011, "PBEsol": 0.012, "PBEsol on the mesh": 0.012}, "spin_in_its_sphere_in_HSE06": {"s": 0.002, "p": 0.004}, "isotropic_a_MHz": {"HSE06": -11.1, "DD-PBE0": -12.3, "r²SCAN": -14.1, "PBEsol": -14.2, "PBEsol on the mesh": -13.4}, "axial_b_MHz": {"HSE06": -0.87, "DD-PBE0": -0.88, "r²SCAN": -0.93, "PBEsol": -0.87, "PBEsol on the mesh": -0.87}, "principal_values_in_HSE06_MHz": [-12.9, -10.3, -10.2], "axis_of_b_in_HSE06": "0.00 0.88 0.47"}, {"nucleus": "¹³C", "count": 3, "place_Å": "0.00 -2.00 -1.19", "from_the_nearest_atom_with_the_most_spin_Å": 2.0, "neighbours": "3 Si at 1.83 to 1.84 Å and 1 V at 2.00 Å", "spin_on_each_atom": {"HSE06": 0.01, "DD-PBE0": 0.015, "r²SCAN": 0.013, "PBEsol": 0.026, "PBEsol on the mesh": 0.027}, "spin_in_its_sphere_in_HSE06": {"s": -0.003, "p": -0.011}, "isotropic_a_MHz": {"HSE06": -10.3, "DD-PBE0": -9.25, "r²SCAN": -7.84, "PBEsol": -7.4, "PBEsol on the mesh": -7.3}, "core's_part_of_a_in_HSE06_MHz": 0.84, "axial_b_MHz": {"HSE06": 1.47, "DD-PBE0": 1.55, "r²SCAN": 1.65, "PBEsol": 1.7, "PBEsol on the mesh": 1.71}, "principal_values_in_HSE06_MHz": [-12.6, -10.9, -7.35], "axis_of_b_in_HSE06": "0.00 0.01 1.00"}, {"nucleus": "²⁹Si", "count": 3, "place_Å": "0.00 -1.86 -3.02", "from_the_nearest_atom_with_the_most_spin_Å": 2.64, "neighbours": "4 C at 1.83 to 1.94 Å and 1 V at 2.64 Å", "spin_on_each_atom": {"HSE06": 0.024, "DD-PBE0": 0.028, "r²SCAN": 0.029, "PBEsol": 0.038, "PBEsol on the mesh": 0.038}, "spin_in_its_sphere_in_HSE06": {"s": 0.002, "p": -0.003, "d": 0.01}, "isotropic_a_MHz": {"HSE06": -8.7, "DD-PBE0": -9.55, "r²SCAN": -8.87, "PBEsol": -12.6, "PBEsol on the mesh": -11.0}, "axial_b_MHz": {"HSE06": -0.4, "DD-PBE0": -0.37, "r²SCAN": -0.52, "PBEsol": -0.23, "PBEsol on the mesh": -0.22}, "principal_values_in_HSE06_MHz": [-9.49, -8.51, -8.09], "axis_of_b_in_HSE06": "0.00 -0.56 0.83"}, {"nucleus": "²⁹Si", "count": 6, "place_Å": "-1.54 -2.70 -0.47", "from_the_nearest_atom_with_the_most_spin_Å": 3.18, "neighbours": "4 C at 1.84 to 1.89 Å", "spin_on_each_atom": {"HSE06": 0.005, "DD-PBE0": 0.007, "r²SCAN": 0.008, "PBEsol": 0.01, "PBEsol on the mesh": 0.009}, "spin_in_its_sphere_in_HSE06": {"s": 0.002, "p": 0.002}, "isotropic_a_MHz": {"HSE06": -7.27, "DD-PBE0": -7.94, "r²SCAN": -9.36, "PBEsol": -9.43, "PBEsol on the mesh": -9.29}, "axial_b_MHz": {"HSE06": -0.63, "DD-PBE0": -0.62, "r²SCAN": -0.64, "PBEsol": -0.59, "PBEsol on the mesh": -0.59}, "principal_values_in_HSE06_MHz": [-8.53, -6.9, -6.39], "axis_of_b_in_HSE06": "0.77 0.63 -0.04"}, {"nucleus": "¹³C", "count": 6, "place_Å": "-1.56 -2.68 -3.64", "from_the_nearest_atom_with_the_most_spin_Å": 3.99, "neighbours": "4 Si at 1.87 to 1.89 Å", "spin_on_each_atom": {"HSE06": 0.007, "DD-PBE0": 0.008, "r²SCAN": 0.009, "PBEsol": 0.011, "PBEsol on the mesh": 0.01}, "spin_in_its_sphere_in_HSE06": {"s": 0.001, "p": 0.003}, "isotropic_a_MHz": {"HSE06": 4.0, "DD-PBE0": 4.73, "r²SCAN": 5.56, "PBEsol": 6.91, "PBEsol on the mesh": 6.72}, "core's_part_of_a_in_HSE06_MHz": -0.25, "axial_b_MHz": {"HSE06": 0.5, "DD-PBE0": 0.52, "r²SCAN": 0.53, "PBEsol": 0.56, "PBEsol on the mesh": 0.57}, "principal_values_in_HSE06_MHz": [5.01, 3.59, 3.4], "axis_of_b_in_HSE06": "0.67 0.50 0.54"}, {"nucleus": "²⁹Si", "count": 1, "place_Å": "0.00 0.00 -5.47", "from_the_nearest_atom_with_the_most_spin_Å": 4.33, "neighbours": "4 C at 1.89 to 1.91 Å", "spin_on_each_atom": {"HSE06": 0.003, "DD-PBE0": 0.004, "r²SCAN": 0.006, "PBEsol": 0.01, "PBEsol on the mesh": 0.01}, "spin_in_its_sphere_in_HSE06": {"p": -0.002, "d": 0.002}, "isotropic_a_MHz": {"HSE06": 2.07, "DD-PBE0": 1.97, "r²SCAN": 1.85, "PBEsol": 1.2, "PBEsol on the mesh": 1.16}, "axial_b_MHz": {"HSE06": 0.11, "DD-PBE0": 0.11, "r²SCAN": 0.07, "PBEsol": 0.1, "PBEsol on the mesh": 0.11}, "principal_values_in_HSE06_MHz": [2.29, 1.96, 1.96], "axis_of_b_in_HSE06": "0.00 0.00 1.00"}], "agreement_between_methods": {"about": "Each is against HSE06. The overlap is 1 − Σ|s − s′|/Σ(|s| + |s′|) over all atoms, and is 1 where their spins are the same. The counts and the mean are over the shells above that have a principal value of 5 MHz or more in HSE06, and the mean is of the changes' sizes, in the principal value whose axis lies nearest to that of HSE06's largest.", "DD-PBE0": {"overlap_of_the_atoms'_spins": 0.96, "shells_with_the_same_sign_of_a": "7 of 7", "same_strongest_shell": true, "mean_change_in_the_largest_principal_value_percent": 9}, "r²SCAN": {"overlap_of_the_atoms'_spins": 0.94, "shells_with_the_same_sign_of_a": "7 of 7", "same_strongest_shell": true, "mean_change_in_the_largest_principal_value_percent": 26}, "PBEsol": {"overlap_of_the_atoms'_spins": 0.86, "shells_with_the_same_sign_of_a": "7 of 7", "same_strongest_shell": true, "mean_change_in_the_largest_principal_value_percent": 30}}, "host_crystal": {"space_group": "P6_3mc", "primitive_cell_Å": ["3.0779 0.0000 0.0000", "-1.5390 2.6655 0.0000", "0.0000 0.0000 10.0772"], "supercell_matrix": [[0, 4, 0], [2, -1, -1], [-5, -2, 0]], "nearest_image_Å": 12.3}, "run_times": ["a rough start in PBEsol or PBEsol+U, an HSE06 relaxation, and the couplings in HSE06 and then in the three other methods, and in PBEsol on a mesh, in VASP (160 atoms): 3,568 s on 16 vCPUs (Intel Xeon)."]}